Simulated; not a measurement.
{"subject": "2H-WSe₂ with F on 1% of the Se sites (3.2×10²⁰ cm⁻³)", "series": ["Dopants on 1% of the Se sites of 2H-WSe₂ (3.2×10²⁰ cm⁻³)", "F on Se in 2H-WSe₂"], "host": {"name": "2H-WSe₂", "space_group": "P6_3/mmc", "conventional_vectors_ang": {"a": [3.3, 0.0, 0.0], "b": [-1.65, 2.858, 0.0], "c": [0.0, 0.0, 13.151]}, "about": "Its lattice was relaxed beforehand in our DFT code, with r²SCAN+rVV10. It's the bulk layered crystal, and not a monolayer. Where the cell has several layers, only one holds a dopant.", "conduction_edge_at": "0.54 of the way from Γ to K", "valence_edge_at": "Γ"}, "cell": {"about": "One neutral dopant in a periodic cell with the undoped lattice, so the dopants form an ordered array, all of them substitutional, with no pairs, clusters or compensating defects. It doesn't show whether so much can be dissolved, or how much of it would be active in a real sample. In particular, one neutral dopant can't form a negative DX centre by taking another's electron.", "formula": "W50Se99F", "nearest_dopants_apart_ang": 13.2, "vectors_ang": [[0.0, 0.0, 13.151], [16.5, 0.0, 0.0], [8.25, 14.29, 0.0]]}, "structure": {"method": "r²SCAN+rVV10 in VASP 6.6.1 (our patched build), on a k-mesh of 2×2×2, shifted off Γ, with our own optimiser. PBEsol first relaxed 6 starts with no symmetry in a cell of 72 atoms: the dopant on its site, with its neighbours moved out or in, with a bond broken in either of two ways, and shaken. r²SCAN+rVV10 then relaxed the lowest few there, each with the symmetry that it nearly had, and the best once more with no symmetry and a bond stretched. The lowest, and up to three others that might be lower at this concentration, were then relaxed in this cell. A form with less symmetry is taken only if it's lower by about 0.03 eV. In r²SCAN+rVV10, a dopant whose valence differs from the replaced atom's began with a moment, and unless one is given lost it, or was lower without it. A hybrid's own relaxation, which wasn't run, might trap a carrier that this leaves free.", "site": "Se site, beside 3 W", "point_group": "m", "keeps_the_site's_symmetry": false, "dopant's_move_ang": 0.5, "bonds_ang": ["W 2.167", "W 2.167", "W 2.772"], "moment_bohr_magnetons": 1.0, "the_replaced_atom's_bonds_ang": ["W 2.533", "W 2.533", "W 2.533"], "atoms_near_the_dopant_ang": ["F 0.000 0.000 0.000", "W -1.325 -1.087 1.326", "W 0.279 1.691 1.326", "W 2.038 -1.177 1.464", "Se -2.972 -0.173 -0.353", "Se -1.336 2.660 -0.353", "Se 0.332 -0.191 3.005", "Se 1.927 2.620 -0.351", "Se -1.305 -2.979 -0.351", "Se 3.545 -0.200 -0.314", "Se 1.946 -2.970 -0.314", "W -2.978 1.719 1.324", "Se -1.338 -1.126 -3.585", "Se 0.306 1.722 -3.585", "W 3.585 1.706 1.332", "W 0.315 -3.957 1.332"], "other_forms": [{"energy_over_it_eV": 0.23, "site": "Se site, beside 3 W", "point_group": "3m", "keeps_the_site's_symmetry": true, "dopant's_move_ang": 0.33, "bonds_ang": ["W 2.307", "W 2.307", "W 2.307"], "moment_bohr_magnetons": 0.99}], "notes": ["Another site or form lies close, and the other methods might prefer it."]}, "lattice_strain": {"method": "r²SCAN+rVV10 in VASP 6.6.1 (our patched build): the doped cell's stress, less the undoped cell's and corrected for the plane waves' cutoff and the forces left on its atoms, over the host's stiffness. This is the strain that would free the cell, to first order, averaged over the dopant's orientations. It includes the free carriers' own effect. The bands below are at the undoped lattice, and the gap's further change is the undoped host's under this strain, in r²SCAN+rVV10.", "known_error": "Against measured lattices, for 17 dopants in Si, Ge, diamond, GaAs, GaSb and two oxides, the median error in the strain over the dopants' density was 0.25 Å³, or 9%, with every sign right, which passed our check. In those oxides, Nb's in SrTiO₃ was 1% too large, and Sn's in In₂O₃ 37% too small. It has no layered host.", "mean_linear_strain_percent": -0.053, "by_axis_percent": {"across c": -0.084, "along c": 0.007}, "linear_strain_over_the_dopants'_density_ang3": -1.65, "gap's_further_change_eV": 0.001}, "bands": {"method": "Each method is a self-consistent run in VASP 6.6.1 (our patched build) on the structure above, with a Gaussian smearing of 0.08 eV and no spin–orbit coupling. Our own script unfolds its orbitals by projecting them on the host's Bloch states. A doped cell's band edge is where most of the weight of the host's edge state has gone, so the dopant's own states may lie in the gap beyond it. Where the dopant splits degenerate states, an edge or valley is the mean of those that fold onto one k-point of the cell. Changes are from the same cell with no dopant, and an edge's own shift is against the mean potential at the cores of the host's atoms beyond the dopant's neighbours. A share on an atom is that of the weight within all the atoms' spheres. Carriers count as free where over half of their orbital (or 35%, if that gives a whole number of them) lies on the host's few states nearest the edge, or nearly all on its nearest dozen, and the edge itself holds some. Two filled orbitals that share one such state evenly count as one. The plane waves reach 430 eV, with the PAW files F, Se_GW and W_sv. The array folds host states near the conduction edge onto each other, and the dopant's self-consistent potential mixes them. The scattering potential is the root-mean-square matrix element between those that first become nearly level, about 0.01 eV from the edge and 0.76 Å⁻¹ apart, times the cell's volume. Where a second band is nearly level at the same wavevector, the mean includes the element with it too, which may be zero by symmetry. In the Born approximation the rate of scattering between them goes as its square. It isn't a mobility, and says nothing of scattering between other states. It's left out where the dopant mixes them strongly with further levels. Levels are from the doped cell's valence edge, and their ranges are over the k-points that were run. The dopant's own are the states with over a quarter of their weight on it, within the energies that were looked at.", "known_error": "Which of a dopant's carriers are bound, and its own levels, weren't checked against measurements, and one dopant in a cell can't be a mixture of charge states. Mo on 6.25% of In₂O₃'s In sites has no free electrons here in HSE06, though measured Mo-doped films have 2 to 5×10²⁰ cm⁻³. In our tests on F in ZnO and Al in Si, a cutoff of 620 eV with finer grids moved the meta-GGAs' change of gap, Fermi level and mass by at most 1%. For Al in 54 atoms of Si, a finer k-mesh moved HSE06's by 3%, 1% and under 1%. The array's shape matters. For 147 dopants in two shapes of cell, scaled to one concentration, r²SCAN's change of gap differed by a median of 0.012 eV (28% of it), and for one in ten by over 0.04 eV, or more than its own size. ", "r²SCAN, a meta-GGA": {"k_mesh": "2×2×2, shifted off Γ", "spin": "It was started with a moment, and the array's moments are all parallel. An edge's level is the two spins' mean.", "outcome": "It gives no free carriers.", "moment_bohr_magnetons": {"cell": 1.0, "in_the_dopant's_sphere": 0.04, "in_its_neighbours'": 0.73}, "undoped_gap_eV": 1.136, "gap_change_eV": 0.003, "conduction_edge": {"shift_eV": 0.002, "weight_kept_percent": 94, "on_the_dopant_percent": 0.7, "minority_spin_over_majority_eV": -0.008}, "valence_edge": {"shift_eV": -0.001, "weight_kept_percent": 99, "on_the_dopant_percent": 0.1, "minority_spin_over_majority_eV": 0.008}, "gap_between_the_cell's_filled_and_empty_bands_at_the_k_points_run_eV": 0.74, "next_valleys": [{"band": "conduction", "at": "0.25 of the way from K to H", "from_the_edge_when_undoped_eV": 0.256, "change_eV": -0.017}, {"band": "valence", "at": "K", "from_the_edge_when_undoped_eV": 0.224, "change_eV": 0.002}], "conduction_band_at_the_level_that_one_electron_for_each_dopant_would_reach": {"slope_over_the_undoped_band's": 0.8, "with_only_the_seven_nearest_put_down_to_the_array": 0.75, "with_the_array's_own_slowing": 0.73, "weight_kept_percent": 69, "on_the_dopant_percent": 1.4, "mostly_in_its_shell": "p", "on_the_replaced_atom_when_undoped_percent": 0.3}, "scattering_potential_for_electrons_eV_ang3": 39.0, "impurity_bands_in_the_gap": [{"spin": "majority", "mean_eV": 0.38, "range_eV": [0.37, 0.38], "filled_percent": 100, "on_the_dopant_percent": 6, "on_its_neighbours_percent": 62, "can_hold_electrons": 1}], "energies_looked_at_eV": [-1.2, 2.2], "notes": ["The cell's own gap is narrower than that between these edges, since other states lie between them."]}, "TASK, a meta-GGA made for band gaps": {"k_mesh": "2×2×2, shifted off Γ", "spin": "It was started with a moment, and the array's moments are all parallel. An edge's level is the two spins' mean.", "outcome": "It gives no free carriers.", "moment_bohr_magnetons": {"cell": 1.0, "in_the_dopant's_sphere": 0.04, "in_its_neighbours'": 0.89}, "undoped_gap_eV": 1.395, "gap_change_eV": 0.003, "conduction_edge": {"shift_eV": 0.001, "weight_kept_percent": 94, "on_the_dopant_percent": 0.5, "minority_spin_over_majority_eV": -0.002}, "valence_edge": {"shift_eV": -0.002, "weight_kept_percent": 99, "on_the_dopant_percent": 0.1, "minority_spin_over_majority_eV": 0.012}, "gap_between_the_cell's_filled_and_empty_bands_at_the_k_points_run_eV": 1.002, "next_valleys": [{"band": "conduction", "at": "0.25 of the way from K to H", "from_the_edge_when_undoped_eV": 0.186, "change_eV": -0.04}, {"band": "valence", "at": "K", "from_the_edge_when_undoped_eV": 0.222, "change_eV": 0.003}], "scattering_potential_for_electrons_eV_ang3": 32.0, "impurity_bands_in_the_gap": [{"spin": "majority", "mean_eV": 0.38, "range_eV": [0.38, 0.39], "filled_percent": 100, "on_the_dopant_percent": 6, "on_its_neighbours_percent": 63, "can_hold_electrons": 1}], "energies_looked_at_eV": [-1.2, 2.4], "notes": ["The cell's own gap is narrower than that between these edges, since other states lie between them."]}, "LAK, a meta-GGA made for gaps and bonding": {"k_mesh": "2×2×2, shifted off Γ", "spin": "It was started with a moment, and the array's moments are all parallel. An edge's level is the two spins' mean.", "outcome": "It gives no free carriers.", "moment_bohr_magnetons": {"cell": 1.0, "in_the_dopant's_sphere": 0.05, "in_its_neighbours'": 0.83}, "undoped_gap_eV": 1.201, "gap_change_eV": 0.003, "conduction_edge": {"shift_eV": 0.001, "weight_kept_percent": 94, "on_the_dopant_percent": 0.6, "minority_spin_over_majority_eV": -0.005}, "valence_edge": {"shift_eV": -0.003, "weight_kept_percent": 99, "on_the_dopant_percent": 0.1, "minority_spin_over_majority_eV": 0.01}, "gap_between_the_cell's_filled_and_empty_bands_at_the_k_points_run_eV": 0.974, "next_valleys": [{"band": "conduction", "at": "0.25 of the way from K to H", "from_the_edge_when_undoped_eV": 0.261, "change_eV": -0.018}, {"band": "valence", "at": "K", "from_the_edge_when_undoped_eV": 0.222, "change_eV": 0.002}], "conduction_band_at_the_level_that_one_electron_for_each_dopant_would_reach": {"slope_over_the_undoped_band's": 0.86, "with_only_the_seven_nearest_put_down_to_the_array": 0.82, "with_the_array's_own_slowing": 0.81, "weight_kept_percent": 79, "on_the_dopant_percent": 1.0, "mostly_in_its_shell": "p", "on_the_replaced_atom_when_undoped_percent": 0.4}, "scattering_potential_for_electrons_eV_ang3": 32.0, "impurity_bands_in_the_gap": [{"spin": "majority", "mean_eV": 0.21, "range_eV": [0.21, 0.22], "filled_percent": 100, "on_the_dopant_percent": 6, "on_its_neighbours_percent": 60, "can_hold_electrons": 1}], "energies_looked_at_eV": [-1.2, 2.3], "notes": ["The cell's own gap is narrower than that between these edges, since other states lie between them."]}, "no_result": {"HSE06": "It wasn't run in this cell."}, "agreement": "The methods agree on the number of free carriers. At the undoped lattice the gap changes by no more than 0.01 eV in r²SCAN, TASK and LAK."}, "run_times": ["PBEsol relaxation of a doped cell in VASP, 6 runs (72 atoms): 319 to 642 s each on 16 vCPUs (AMD EPYC, Intel Xeon).", "r²SCAN+rVV10 relaxation of a doped cell in VASP, 5 runs (72 to 150 atoms): 1,453 to 5,590 s each on 32 vCPUs (AMD EPYC).", "r²SCAN bands of the doped cell in VASP (150 atoms): 5,199 s on 32 vCPUs (AMD EPYC).", "r²SCAN bands of the undoped cell in VASP (150 atoms): 2,094 s on 32 vCPUs (AMD EPYC).", "TASK bands of the doped cell in VASP (150 atoms): 5,489 s on 32 vCPUs (AMD EPYC).", "TASK bands of the undoped cell in VASP (150 atoms): 2,217 s on 32 vCPUs (AMD EPYC).", "LAK bands of the doped cell in VASP (150 atoms): 3,166 s on 32 vCPUs (AMD EPYC).", "LAK bands of the undoped cell in VASP (150 atoms): 2,417 s on 32 vCPUs (AMD EPYC).", "r²SCAN+rVV10 stress of the doped cell in VASP (150 atoms): 4,940 s on 32 vCPUs (AMD EPYC).", "r²SCAN+rVV10 stress of the undoped cell in VASP (150 atoms): 2,249 s on 32 vCPUs (AMD EPYC)."]}